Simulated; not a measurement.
{"material": "A free film of monoclinic (P2₁/c) ZrO2 with (111) faces, 5 layers of cations thick, at its crystal's own lattice, with 3 × (HCl taken up) on each face of the cell", "series": ["A free film of monoclinic (P2₁/c) ZrO2 with (111) faces, 5 layers of cations thick, at its crystal's own lattice, with both faces ended alike. What changes is the ending.", "A free film of a compound in the phase monoclinic (P2₁/c) with (111) faces, 5 layers of cations thick, at its crystal's own lattice, with 3 × (HCl taken up) on each face of the cell. What changes is the compound.", "A free film of ZrO2 with faces that come from the fluorite cube's {111}, 5 layers of cations thick, at its crystal's own lattice, with 3 × (HCl taken up) on each face of the cell. What changes is the phase and its face.", "A free film of monoclinic (P2₁/c) ZrO2 with (111) faces, 5 layers of cations thick, at its crystal's own lattice, with n × (HCl taken up) on each face of the cell. What changes is the number n."], "method": "Plane-wave PAW DFT in VASP 6.6.1, with static nuclei and a 600 eV cutoff, on a neutral periodic film of Zr20O40Cl6H6 with 14 Å of vacuum and a dipole correction. It was cut from the crystal's r²SCAN+rVV10 structure (indexed on a cell of 5.130, 5.234 and 5.291 Å at 90.0°, 99.1° and 90.0°), with a face of 7.328 × 7.442 Å at 115.0°. Energies are on a 1×2 k-mesh that is shifted off Γ. Levels are on a 2×2 one with Γ, which can miss a band's edge, and so are HSE06's energies, as differences from r²SCAN+rVV10's. One-shot HSE06 is HSE06's energy and levels on r²SCAN+rVV10's orbitals, without self-consistency. There is no vibrational energy, substrate or electrode. The learned potential PET-MAD, with an electrostatic term of ours, relaxed 1432 arrangements of a face on 3 cuts of the crystal, with the inside held, and then 75 whole films. It also relaxed 8 starts made from the forms that like films take at another thickness or strain, in a smaller cell or in a like compound. This film comes from such a start. With steps from PET-MAD, r²SCAN+rVV10 relaxed 8 structures, and this is the lowest that keeps the phase. The others ended +0.15, +0.15, +0.18, +0.26, +0.28, +0.35 and +0.42 eV from it. No larger cell was searched, and no other phase unless this film or a like one fell into it. Every atom was free, with no symmetry. The other functionals' values are single points on that structure and on its crystal's. By our own marks, a film keeps its phase if at most a twentieth of its middle layers' bonds break, as few are new, and as vectors they lie within 0.42 Å of the crystal's on average. A bond that moves by over 1.2 Å counts as broken.", "known_errors": ["We have no measured energy for this sort of ending.", "The crystals' ionisation energies in HSE06, one-shot or self-consistent, against 9 from photoemission on oxides and GaN: 7% off on average (our mark is 10%), and 3 are too large in size; the changes between them are 71% off (mark 50%), and 24 of 27 go the right way. This missed our marks.", "A search with twice the effort, from another seed, found a lower form, by over 0.02 J/m², in 3 of 34 films with an ending or moved ions that keep their phase. The largest gain was 0.09 J/m², or 8% of their mean surface energy.", "The records give the forms so found, but a film with no such start may have missed as much.", "With hydrogen on the faces, the levels depend on which of several nearly tied arrangements is lowest. In 33 of our first 94 watered films with several forms, those within 0.1 eV of each other differed by over 0.5 eV in the vacuum's step, and by up to 1.9 eV, or 30% of an ionisation energy.", "In PBEsol, Quantum ESPRESSO's energies for each area differ from VASP's by 1.1% on average, in 82 of our bare films.", "On average over the 319 of our bare ZrO2 films that had both, one-shot HSE06 differs from self-consistent HSE06 by 0.2% in the energy for each area, +0.05 eV (+0.6%) in the ionisation energy and +0.12 eV (+2.4%) in the gap."], "thickness_at_the_crystal's_density_nm": 1.42, "r²SCAN+rVV10_phase": "Of the 56 bonds that its middle has as cut, it has broken 0, and it has made 0 new. As vectors they lie 0.10 Å from the crystal's. The coordination there is 6.7. So it keeps its phase.", "energies": {"about": "The film's energy over that of its crystal and the gases, for the area of its two faces, so it's their mean. The cell takes up 6 HCl, as free molecules at 0 K.", "surface_energy_J_per_m2": {"r²SCAN+rVV10": 0.022, "r²SCAN": -0.014, "PBEsol": -0.039, "LDA": -0.199, "one-shot HSE06": 0.014}, "the_compound's_usual_phase": "monoclinic (P2₁/c)", "the_film's_energy_over_that_phase's_crystal_and_the_gases_meV_per_cation": {"r²SCAN+rVV10": 6.8, "r²SCAN": -4.2, "PBEsol": -11.9, "LDA": -61.4, "one-shot HSE06": 4.2}, "coverage": "6.07 × (HCl taken up) per nm²", "energy_of_the_change_from_the_bare_film_eV": {"for": "each (HCl taken up)", "r²SCAN+rVV10": -1.585, "r²SCAN": -1.392, "PBEsol": -1.359, "LDA": -1.766, "one-shot HSE06": -1.263, "methods_agree_on_the_sign": "yes"}}, "r²SCAN+rVV10_stress": {"about": "The film's stress beyond its crystal's, as the mean of its two faces. It's positive where a face would shrink, and x is along the cell's first axis.", "surface_stress_N_per_m": {"xx": -0.96, "yy": -2.03, "xy": -1.1}}, "levels_eV": {"the_top's_vacuum_over_the_bottom's": {"r²SCAN+rVV10": 0.0, "r²SCAN": 0.0, "PBEsol": 0.0, "LDA": 0.0}, "about_the_edges": "Against the vacuum beside each face. The film's own edges are its last filled and first empty levels, wherever in the film they lie. The crystal's edges are those of the bulk, placed by the mean potential at the middle layers' cations, so they leave out surface states and confinement.", "the_film's_own_edges": {"r²SCAN+rVV10": {"top": {"ionisation_energy": 8.05, "electron_affinity": 4.69}, "bottom": {"ionisation_energy": 8.05, "electron_affinity": 4.69}, "gap": 3.36}, "one-shot HSE06": {"top": {"ionisation_energy": 8.7, "electron_affinity": 4.24}, "bottom": {"ionisation_energy": 8.7, "electron_affinity": 4.24}, "gap": 4.46}}, "the_crystal's_edges": {"r²SCAN+rVV10": {"top": {"ionisation_energy": 9.06, "electron_affinity": 4.91}, "bottom": {"ionisation_energy": 9.06, "electron_affinity": 4.91}, "gap": 4.15}, "one-shot HSE06": {"top": {"ionisation_energy": 9.79, "electron_affinity": 4.48}, "bottom": {"ionisation_energy": 9.79, "electron_affinity": 4.48}, "gap": 5.31}}, "change_in_the_crystal's_ionisation_energy_from_the_bare_film_as_the_faces'_mean": {"r²SCAN+rVV10": 1.86, "one-shot HSE06": 1.86, "methods_agree_on_the_sign": "yes"}}, "r²SCAN+rVV10_structure": {"about": "Coordinations are Hoppe's effective ones, with their weighted bond lengths. An anion's charge is Bader's, with its hydrogens'. A face's anions are those down to 1.2 Å under its outer layer of cations.", "space_group_within_0.05_A": "P-1", "its_cut_leaves_two_like_faces": true, "the_crystal": {"coordination": 6.7, "bond_A": 2.143, "bader_charge_e": 2.67, "anions": ["4 O on 3 cations at 2.10 Å, -1.31 e", "4 O on 4 cations at 2.21 Å, -1.36 e"]}, "layers_of_cations_from_the_top": {"coordination": [6.4, 6.6, 6.7, 6.6, 6.4], "bond_A": [2.181, 2.138, 2.14, 2.138, 2.181], "bader_charge_e": [2.65, 2.68, 2.68, 2.67, 2.65]}, "spacings_between_them_A": [2.858, 2.853, 2.853, 2.858], "their_changes_from_the_crystal's_percent": [0.7, 0.5, 0.5, 0.7], "each_face's_anions_and_any_foreign_ones_inside": {"top": ["3 Cl on 1 cation at 2.48 Å, -0.66 e", "3 O on 3 cations at 2.10 Å, -1.30 e", "2 O on 4 cations at 2.21 Å, -1.35 e", "2 OH on 2 cations at 2.12 Å, -0.68 e", "1 OH on 3 cations at 2.21 Å, -0.68 e"], "bottom": ["3 Cl on 1 cation at 2.49 Å, -0.66 e", "3 O on 3 cations at 2.10 Å, -1.30 e", "2 O on 4 cations at 2.21 Å, -1.35 e", "2 OH on 2 cations at 2.12 Å, -0.68 e", "1 OH on 3 cations at 2.21 Å, -0.68 e"]}, "cell_A": [[7.328, 0.0, 0.0], [-3.15, 6.743, 0.0], [0.0, 0.0, 30.6]], "fractional_positions": {"Cl": "0.8377 0.0022 0.7716; 0.7446 0.4870 0.7609; 0.3460 0.6099 0.7600; 0.2183 0.5434 0.2400; 0.8194 0.6658 0.2391; 0.7269 0.1511 0.2284", "H": "0.9917 0.3432 0.7468; 0.4396 0.2795 0.7463; 0.4935 0.8816 0.7353; 0.0708 0.2722 0.2647; 0.1239 0.8733 0.2538; 0.5724 0.8099 0.2532", "O": "0.3338 0.2284 0.7240; 0.9922 0.3401 0.7149; 0.5200 0.9662 0.7089; 0.9572 0.8383 0.6955; 0.1774 0.6652 0.6683; 0.5817 0.5308 0.6662; 0.1330 0.1758 0.6556; 0.7614 0.2563 0.6515; 0.7072 0.9038 0.6318; 0.3450 0.0023 0.6227; 0.8940 0.6316 0.6148; 0.3086 0.5016 0.6098; 0.5358 0.3276 0.5763; 0.9433 0.1881 0.5709; 0.4920 0.8300 0.5630; 0.1300 0.9231 0.5550; 0.0702 0.5652 0.5369; 0.7131 0.6650 0.5311; 0.2595 0.3059 0.5223; 0.6678 0.1631 0.5170; 0.8968 0.9902 0.4830; 0.3050 0.8474 0.4777; 0.8513 0.4883 0.4689; 0.4942 0.5880 0.4631; 0.4346 0.2301 0.4450; 0.0724 0.3232 0.4370; 0.6212 0.9649 0.4291; 0.0287 0.8255 0.4237; 0.2558 0.6516 0.3902; 0.6705 0.5218 0.3852; 0.2194 0.1509 0.3773; 0.8569 0.2492 0.3682; 0.8031 0.8969 0.3484; 0.4310 0.9771 0.3444; 0.9823 0.6219 0.3338; 0.3868 0.4879 0.3317; 0.6067 0.3146 0.3045; 0.0443 0.1875 0.2911; 0.5720 0.8131 0.2850; 0.2299 0.9245 0.2759", "Zr": "0.8250 0.0419 0.6918; 0.2543 0.9777 0.6861; 0.2972 0.4583 0.6847; 0.8542 0.5284 0.6839; 0.6274 0.6453 0.5987; 0.1818 0.7067 0.5946; 0.6602 0.1196 0.5924; 0.2158 0.1878 0.5872; 0.9854 0.3039 0.5040; 0.5489 0.3746 0.5030; 0.0157 0.7786 0.4969; 0.5791 0.8495 0.4960; 0.3487 0.9653 0.4127; 0.9043 0.0335 0.4076; 0.3828 0.4466 0.4054; 0.9371 0.5078 0.4013; 0.7097 0.6246 0.3161; 0.2669 0.6948 0.3152; 0.3096 0.1751 0.3139; 0.7392 0.1112 0.3082"}}, "run_times": ["a crystal's r²SCAN+rVV10 relaxation in VASP, with steps from PET-MAD (12 atoms): 274 s on 16 vCPUs (AMD EPYC).", "a search of the faces with the learned potential PET-MAD, 7 runs (60 to 72 atoms): 219 to 486 s each on 16 vCPUs (AMD EPYC, Intel Xeon).", "a film's r²SCAN+rVV10 relaxation in VASP, with steps from PET-MAD, 9 runs (60 to 72 atoms): 468 to 1,266 s each on 16 vCPUs (AMD EPYC, Intel Xeon).", "relaxations with the learned potential PET-MAD, 4 runs (60 to 72 atoms): 29 to 46 s each on 8 vCPUs (AMD EPYC, Intel Xeon).", "a film's single points in VASP, in r²SCAN+rVV10, r²SCAN, PBEsol and the LDA, with Bader's charges by critic2, 2 runs (60 to 72 atoms): 962 to 2,143 s each on 16 vCPUs (Intel Xeon).", "a film's one-shot HSE06 single point in VASP, after one in r²SCAN+rVV10 (72 atoms): 1,287 s on 32 vCPUs (AMD EPYC).", "a crystal's single points in VASP, in r²SCAN+rVV10, r²SCAN, PBEsol and the LDA, with Bader's charges by critic2 (12 atoms): 274 s on 8 vCPUs (AMD EPYC).", "a crystal's one-shot HSE06 single point in VASP, after one in r²SCAN+rVV10, 2 runs (12 atoms): 165 to 197 s each on 8 vCPUs (AMD EPYC, Intel Xeon).", "a crystal's single points in VASP, in r²SCAN+rVV10, r²SCAN, PBEsol and the LDA, with Bader's charges by critic2 (12 atoms): 179 s on 16 vCPUs (AMD EPYC).", "a film's one-shot HSE06 single point in VASP, after one in r²SCAN+rVV10 (60 atoms): 1,140 s on 16 vCPUs (AMD EPYC).", "a molecule's r²SCAN+rVV10 relaxation in VASP, and its single points in the other functionals (2 atoms): 239 s on 16 vCPUs (AMD EPYC)."]}